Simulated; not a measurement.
{"series": "AlN with 8 X on cation sites, in a cell of 48 formula units, with the dopants in quasi-random arrangement 3, stress-free", "what_changes": "the element X", "about": "These values are gathered from the members' own records, and the series may have further members that aren't given here. A pair of members is compared in the methods that have both. The methods disagree on it if two put it in opposite orders, each by more than any stated margin, and it's otherwise too close to tell if one is within that margin. Signs are counted likewise. A percentage is null where the mean size is within the margin. Agreement between methods doesn't show that they're right.", "quantities": [{"quantity": "the rock salt phase's energy over the wurtzite phase's, in meV per formula unit", "methods_and_checks": ["DFT, from structures that the learned potential PET-MAD proposed. Each semilocal functional has its own relaxations, and any other method is a single point on those of r²SCAN+rVV10. Rock salt's cations are always quasi-random. The nearest checks against measurements follow, for r²SCAN+rVV10. The dopant's share past which rock salt is lower than wurtzite, against where it first appears in films: 33% off on 4 values (mark 25%). This missed our marks. It's 49% against 35 to 40% in AlScN, 37% against 58% in ZnMgO, and 19% against 30% in AlCrN."], "members": [{"member": "Sc", "r²SCAN+rVV10": 197.4, "r²SCAN": 241.2, "PBEsol": 110.9, "LDA": 91.8, "HSE06": 195.5}, {"member": "B", "r²SCAN+rVV10": 390.0, "r²SCAN": 414.8, "PBEsol": 327.3, "LDA": 327.0, "HSE06": 386.6}, {"member": "Y", "r²SCAN+rVV10": 338.5, "r²SCAN": 379.3, "PBEsol": 241.1, "LDA": 233.7, "HSE06": 334.4}, {"member": "La", "note": "No value, as the rock salt phase distorted past our own limit of 0.40 Å rms."}, {"member": "In", "r²SCAN+rVV10": 457.6, "r²SCAN": 501.8, "PBEsol": 378.4, "LDA": 374.4, "HSE06": 466.6}], "agreement": {"margin": 2.0, "all methods": {"on_each_member's_sign": {"agree": 4, "disagree": 0}, "on_each_pair's_order": {"agree": 6, "disagree": 0}}, "r²SCAN against r²SCAN+rVV10": {"on_each_member's_sign": {"agree": 4, "disagree": 0}, "on_each_pair's_order": {"agree": 6, "disagree": 0}, "mean_difference": 38.4, "mean_absolute_difference_as_percent_of_the_mean_size": 11.1, "mean_absolute_difference_in_changes_between_members_as_percent_of_their_mean_size": 7.4}, "PBEsol against r²SCAN+rVV10": {"on_each_member's_sign": {"agree": 4, "disagree": 0}, "on_each_pair's_order": {"agree": 6, "disagree": 0}, "mean_difference": -81.5, "mean_absolute_difference_as_percent_of_the_mean_size": 23.5, "mean_absolute_difference_in_changes_between_members_as_percent_of_their_mean_size": 13.4}, "LDA against r²SCAN+rVV10": {"on_each_member's_sign": {"agree": 4, "disagree": 0}, "on_each_pair's_order": {"agree": 6, "disagree": 0}, "mean_difference": -89.2, "mean_absolute_difference_as_percent_of_the_mean_size": 25.8, "mean_absolute_difference_in_changes_between_members_as_percent_of_their_mean_size": 18.0}, "HSE06 against r²SCAN+rVV10": {"on_each_member's_sign": {"agree": 4, "disagree": 0}, "on_each_pair's_order": {"agree": 6, "disagree": 0}, "mean_difference": -0.1, "mean_absolute_difference_as_percent_of_the_mean_size": 1.3, "mean_absolute_difference_in_changes_between_members_as_percent_of_their_mean_size": 4.9}}}, {"quantity": "the wurtzite phase's gap, in eV", "methods_and_checks": ["DFT, from structures that the learned potential PET-MAD proposed. Each semilocal functional has its own relaxations, and any other method is a single point on those of r²SCAN+rVV10. The gap counts a defect's level. The nearest checks against measurements follow. The HSE06 gap, against AlScN, AlBN, AlYN and ZnMgO films: 12% off on 13 values (mark 10%); the changes are 39% off; 7 of 8 go the right way. This missed our marks."], "members": [{"member": "Sc", "r²SCAN+rVV10": 4.34, "r²SCAN": 4.36, "PBEsol": 3.8, "LDA": 3.8, "HSE06": 5.23}, {"member": "B", "r²SCAN+rVV10": 5.06, "r²SCAN": 5.07, "PBEsol": 4.3, "LDA": 4.58, "HSE06": 5.84}, {"member": "Y", "r²SCAN+rVV10": 3.68, "r²SCAN": 3.7, "PBEsol": 3.07, "LDA": 3.26, "HSE06": 4.44}, {"member": "La", "r²SCAN+rVV10": 2.66, "r²SCAN": 2.68, "PBEsol": 2.12, "LDA": 2.21, "HSE06": 3.46}, {"member": "In", "r²SCAN+rVV10": 3.41, "r²SCAN": 3.42, "PBEsol": 2.84, "LDA": 3.05, "HSE06": 4.2}], "agreement": {"margin": 0.03, "all methods": {"on_each_member's_sign": {"agree": 5, "disagree": 0}, "on_each_pair's_order": {"agree": 10, "disagree": 0}}, "r²SCAN against r²SCAN+rVV10": {"on_each_member's_sign": {"agree": 5, "disagree": 0}, "on_each_pair's_order": {"agree": 10, "disagree": 0}, "mean_difference": 0.016, "mean_absolute_difference_as_percent_of_the_mean_size": 0.4, "mean_absolute_difference_in_changes_between_members_as_percent_of_their_mean_size": 0.5}, "PBEsol against r²SCAN+rVV10": {"on_each_member's_sign": {"agree": 5, "disagree": 0}, "on_each_pair's_order": {"agree": 10, "disagree": 0}, "mean_difference": -0.604, "mean_absolute_difference_as_percent_of_the_mean_size": 15.8, "mean_absolute_difference_in_changes_between_members_as_percent_of_their_mean_size": 8.9}, "LDA against r²SCAN+rVV10": {"on_each_member's_sign": {"agree": 5, "disagree": 0}, "on_each_pair's_order": {"agree": 10, "disagree": 0}, "mean_difference": -0.45, "mean_absolute_difference_as_percent_of_the_mean_size": 11.7, "mean_absolute_difference_in_changes_between_members_as_percent_of_their_mean_size": 7.3}, "HSE06 against r²SCAN+rVV10": {"on_each_member's_sign": {"agree": 5, "disagree": 0}, "on_each_pair's_order": {"agree": 10, "disagree": 0}, "mean_difference": 0.804, "mean_absolute_difference_as_percent_of_the_mean_size": 21.0, "mean_absolute_difference_in_changes_between_members_as_percent_of_their_mean_size": 4.9}}}, {"quantity": "the barrier to uniform reversal by the layered hexagonal structure, in meV per formula unit", "methods_and_checks": ["DFT, from structures that the learned potential PET-MAD proposed. Each semilocal functional has its own relaxations, and any other method is a single point on those of r²SCAN+rVV10. A barrier is its top over the starting state, so it leaves out the larger climb from any lower structure on the way. Barriers have no measured values. The nearest checks against measurements follow, for r²SCAN+rVV10. The steepest slope of a uniform reversal's energy against its polarisation, in stress-free cells, against alloy films' coercive fields: 4.0 times as large on 9 values (mark 50%). This missed our marks. In clamped AlScN it's 6 times. Films switch by nuclei and moving walls. That slope's relative changes, against those of coercive fields: the changes are 39% off; 12 of 14 go the right way. This met our marks."], "members": [{"member": "Sc", "r²SCAN+rVV10": 146.3, "r²SCAN": 155.4, "PBEsol": 114.5, "LDA": 110.4, "HSE06": 143.9}, {"member": "B", "r²SCAN+rVV10": 335.1, "r²SCAN": 338.4, "PBEsol": 312.0, "LDA": 319.3, "HSE06": 337.2}, {"member": "Y", "r²SCAN+rVV10": 218.0, "r²SCAN": 226.4, "PBEsol": 176.0, "LDA": 176.2, "HSE06": 211.5}, {"member": "La", "r²SCAN+rVV10": 280.6, "r²SCAN": 286.8, "PBEsol": 231.9, "LDA": 234.2, "HSE06": 275.9}, {"member": "In", "r²SCAN+rVV10": 301.8, "r²SCAN": 311.1, "PBEsol": 270.1, "LDA": 273.6, "HSE06": 302.4}], "agreement": {"margin": 2.0, "all methods": {"on_each_member's_sign": {"agree": 5, "disagree": 0}, "on_each_pair's_order": {"agree": 10, "disagree": 0}}, "r²SCAN against r²SCAN+rVV10": {"on_each_member's_sign": {"agree": 5, "disagree": 0}, "on_each_pair's_order": {"agree": 10, "disagree": 0}, "mean_difference": 7.26, "mean_absolute_difference_as_percent_of_the_mean_size": 2.8, "mean_absolute_difference_in_changes_between_members_as_percent_of_their_mean_size": 3.2}, "PBEsol against r²SCAN+rVV10": {"on_each_member's_sign": {"agree": 5, "disagree": 0}, "on_each_pair's_order": {"agree": 10, "disagree": 0}, "mean_difference": -35.5, "mean_absolute_difference_as_percent_of_the_mean_size": 13.8, "mean_absolute_difference_in_changes_between_members_as_percent_of_their_mean_size": 13.3}, "LDA against r²SCAN+rVV10": {"on_each_member's_sign": {"agree": 5, "disagree": 0}, "on_each_pair's_order": {"agree": 10, "disagree": 0}, "mean_difference": -33.6, "mean_absolute_difference_as_percent_of_the_mean_size": 13.1, "mean_absolute_difference_in_changes_between_members_as_percent_of_their_mean_size": 16.2}, "HSE06 against r²SCAN+rVV10": {"on_each_member's_sign": {"agree": 5, "disagree": 0}, "on_each_pair's_order": {"agree": 10, "disagree": 0}, "mean_difference": -2.18, "mean_absolute_difference_as_percent_of_the_mean_size": 1.3, "mean_absolute_difference_in_changes_between_members_as_percent_of_their_mean_size": 4.9}}}, {"quantity": "the barrier on the lowest free path found, in meV per formula unit", "methods_and_checks": ["DFT, from structures that the learned potential PET-MAD proposed. Each semilocal functional has its own relaxations, and any other method is a single point on those of r²SCAN+rVV10. A barrier is its top over the starting state, so it leaves out the larger climb from any lower structure on the way. On a free path the rows of atoms needn't reverse in step, so its barrier depends on the cell's size. The main method is r²SCAN+rVV10. The other methods have only the saddle that is highest in the main one. Barriers have no measured values. The nearest checks against measurements follow, for r²SCAN+rVV10. The steepest slope of a uniform reversal's energy against its polarisation, in stress-free cells, against alloy films' coercive fields: 4.0 times as large on 9 values (mark 50%). This missed our marks. In clamped AlScN it's 6 times. Films switch by nuclei and moving walls. That slope's relative changes, against those of coercive fields: the changes are 39% off; 12 of 14 go the right way. This met our marks."], "members": [{"member": "Sc", "r²SCAN+rVV10": 74.1, "r²SCAN": 71.3, "PBEsol": 71.5, "LDA": 74.0, "HSE06": 70.8}, {"member": "B", "r²SCAN+rVV10": 80.8, "r²SCAN": 77.4, "PBEsol": 77.2, "LDA": 80.7, "HSE06": 76.5}, {"member": "Y", "r²SCAN+rVV10": 54.7, "r²SCAN": 51.4, "PBEsol": 53.6, "LDA": 56.2, "HSE06": 50.3}, {"member": "La", "r²SCAN+rVV10": 34.9, "r²SCAN": 28.0, "PBEsol": 37.7, "LDA": 41.2, "HSE06": 26.7}, {"member": "In", "r²SCAN+rVV10": 91.3, "r²SCAN": 86.9, "PBEsol": 89.0, "LDA": 93.2, "HSE06": 86.9}], "agreement": {"margin": 2.0, "all methods": {"on_each_member's_sign": {"agree": 5, "disagree": 0}, "on_each_pair's_order": {"agree": 10, "disagree": 0}}, "r²SCAN against r²SCAN+rVV10": {"on_each_member's_sign": {"agree": 5, "disagree": 0}, "on_each_pair's_order": {"agree": 10, "disagree": 0}, "mean_difference": -4.16, "mean_absolute_difference_as_percent_of_the_mean_size": 6.2, "mean_absolute_difference_in_changes_between_members_as_percent_of_their_mean_size": 6.7}, "PBEsol against r²SCAN+rVV10": {"on_each_member's_sign": {"agree": 5, "disagree": 0}, "on_each_pair's_order": {"agree": 10, "disagree": 0}, "mean_difference": -1.36, "mean_absolute_difference_as_percent_of_the_mean_size": 3.7, "mean_absolute_difference_in_changes_between_members_as_percent_of_their_mean_size": 10.3}, "LDA against r²SCAN+rVV10": {"on_each_member's_sign": {"agree": 5, "disagree": 0}, "on_each_pair's_order": {"agree": 10, "disagree": 0}, "mean_difference": 1.9, "mean_absolute_difference_as_percent_of_the_mean_size": 2.9, "mean_absolute_difference_in_changes_between_members_as_percent_of_their_mean_size": 10.7}, "HSE06 against r²SCAN+rVV10": {"on_each_member's_sign": {"agree": 5, "disagree": 0}, "on_each_pair's_order": {"agree": 10, "disagree": 0}, "mean_difference": -4.92, "mean_absolute_difference_as_percent_of_the_mean_size": 7.3, "mean_absolute_difference_in_changes_between_members_as_percent_of_their_mean_size": 7.1}}}, {"quantity": "the polarisation that reverses by the layered hexagonal structure, in μC/cm²", "methods_and_checks": ["DFT, from structures that the learned potential PET-MAD proposed. Each semilocal functional has its own relaxations, and any other method is a single point on those of r²SCAN+rVV10. The nearest checks against measurements follow, for r²SCAN+rVV10. The polarisation, against the remanent one of AlScN, AlBN, AlYN, AlGdN, GaScN and ZnMgO films: 7% off on 15 values (mark 10%); the changes are 37% off; 6 of 6 go the right way. This met our marks."], "members": [{"member": "Sc", "r²SCAN+rVV10": 124.0, "r²SCAN": 124.0, "PBEsol": 122.9, "LDA": 124.6}, {"member": "B", "r²SCAN+rVV10": 143.0, "r²SCAN": 142.7, "PBEsol": 141.8, "LDA": 144.1}, {"member": "Y", "r²SCAN+rVV10": 120.3, "r²SCAN": 120.2, "PBEsol": 119.2, "LDA": 120.9}, {"member": "La", "r²SCAN+rVV10": 121.1, "r²SCAN": 120.7, "PBEsol": 120.0, "LDA": 122.1}, {"member": "In", "r²SCAN+rVV10": 130.2, "r²SCAN": 129.9, "PBEsol": 129.6, "LDA": 131.8}], "agreement": {"margin": 0.3, "all methods": {"on_each_member's_sign": {"agree": 5, "disagree": 0}, "on_each_pair's_order": {"agree": 10, "disagree": 0}}, "r²SCAN against r²SCAN+rVV10": {"on_each_member's_sign": {"agree": 5, "disagree": 0}, "on_each_pair's_order": {"agree": 10, "disagree": 0}, "mean_difference": -0.22, "mean_absolute_difference_as_percent_of_the_mean_size": 0.2, "mean_absolute_difference_in_changes_between_members_as_percent_of_their_mean_size": 1.8}, "PBEsol against r²SCAN+rVV10": {"on_each_member's_sign": {"agree": 5, "disagree": 0}, "on_each_pair's_order": {"agree": 10, "disagree": 0}, "mean_difference": -1.02, "mean_absolute_difference_as_percent_of_the_mean_size": 0.8, "mean_absolute_difference_in_changes_between_members_as_percent_of_their_mean_size": 2.2}, "LDA against r²SCAN+rVV10": {"on_each_member's_sign": {"agree": 5, "disagree": 0}, "on_each_pair's_order": {"agree": 10, "disagree": 0}, "mean_difference": 0.98, "mean_absolute_difference_as_percent_of_the_mean_size": 0.8, "mean_absolute_difference_in_changes_between_members_as_percent_of_their_mean_size": 4.6}}}]}